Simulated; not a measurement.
{"formula": "Sc6Al2CO", "space_group": "Fm-3m", "property": "Bader charges", "method": {"name": "r²SCAN, with Bader's analysis of the density", "program": "our DFT code", "known_error": "In our tests on over 100 crystals, our DFT code's and VASP's mean charges of an element differed by 0.01 e in the median, and by about 0.3 e at most, in perchlorates, where our DFT code's match a calculation with all the electrons."}, "notes": ["A Bader charge is not an oxidation state: in a salt it's usually smaller, and in an alloy it also counts how the atoms share the space.", "Our own script averages the atoms' charges, and gives any maximum of the density on a bond between two like atoms of a non-metal or metalloid to those atoms.", "Electrons between the atoms, as in an electride, count as an atom's unless the density has a maximum there."], "values": {"mean_charges_e": {"Sc": 1.43, "Al": -2.27, "C": -2.42, "O": -1.58}, "mean_basin_volumes_Å3": {"Sc": 12.2, "Al": 36.0, "C": 16.9, "O": 12.4}}, "structure": {"cell": {"a": 8.868}, "sites": [["Sc", "24e", 0.2491, 0, 0], ["Al", "8c", 0.25, 0.25, 0.25], ["C", "4a", 0, 0, 0], ["O", "4b", 0.5, 0.5, 0.5]], "relaxed_in": "r²SCAN", "starting_structure": "a calculated one from the Alexandria database"}, "ground_state": {"method": "r²SCAN", "program": "our DFT code", "energy_above_hull_meV_per_atom": 0, "magnetic_order": "none"}, "run_times": {"this_property": ["Our DFT code, r²SCAN single point with Bader charges (10 atoms, 8×8×8 k-mesh): 10 s on 4 vCPUs (AMD EPYC)."]}}